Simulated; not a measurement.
{"formula": "Sr6Co3ScO12", "space_group": "P1", "property": "band gap", "method": {"name": "HSE06, without phonons or spin–orbit coupling", "program": "dft", "known_error": "In our tests on 44 magnetic insulators of 3d metals, HSE06 missed the measured gap, mostly an edge of absorption, by 0.7 eV on average, and was usually too wide."}, "notes": ["Whether the gap is direct is judged in the zone of the magnetic cell, which is twice as large as the crystal's primitive cell and folds its bands.", "Excitations within a partly filled d shell can absorb light far below this gap.", "The remaining notes are on the crystal's structure and ground state.", "r²SCAN+U can choose the wrong magnetic order, or give one to a crystal that really has none.", "With a U, an order of the d orbitals can distort a crystal far more than it really does."], "caution": "The crystal's structure or ground state is in some doubt; see the notes after the results.", "values": {"band_gap_eV": 2.83, "gap_type": "direct", "least_direct_gap_eV": 2.83, "sizes_of_the_largest_moments_within_atomic_spheres_μB": {"Co": 3.03, "O": 0.15}}, "structure": {"cell": {"a": 6.563, "b": 6.576, "c": 6.587, "alpha": 93.36, "beta": 93.43, "gamma": 93.48}, "sites": [["Sr", "1a", 0, 0, 0], ["Sr", "1a", 0.1294, 0.8692, 0.5035], ["Sr", "1a", 0.3663, 0.3647, 0.266], ["Sr", "1a", 0.4982, 0.2353, 0.7648], ["Sr", "1a", 0.6316, 0.7346, 0.6346], ["Sr", "1a", 0.8701, 0.4957, 0.1319], ["Co", "1a", 0.2476, 0.6141, 0.8838], ["Co", "1a", 0.752, 0.1164, 0.3846], ["Co", "1a", 0.9969, 0.3717, 0.6306], ["Sc", "1a", 0.4996, 0.8657, 0.134], ["O", "1a", 0.0316, 0.2066, 0.3488], ["O", "1a", 0.1568, 0.3349, 0.9172], ["O", "1a", 0.2143, 0.7084, 0.1668], ["O", "1a", 0.2752, 0.5183, 0.6035], ["O", "1a", 0.3427, 0.8975, 0.8473], ["O", "1a", 0.4678, 0.0234, 0.4205], ["O", "1a", 0.5319, 0.5798, 0.9759], ["O", "1a", 0.6564, 0.1519, 0.1018], ["O", "1a", 0.7224, 0.3972, 0.4798], ["O", "1a", 0.7849, 0.8328, 0.2919], ["O", "1a", 0.8452, 0.0866, 0.6641], ["O", "1a", 0.9672, 0.6483, 0.7919]], "relaxed_in": "r²SCAN+U (U = 2.3 eV on Co)", "starting_structure": "a guess, made by putting other elements into another crystal's structure, and relaxing or resizing it with learned potentials"}, "ground_state": {"method": "r²SCAN+U", "program": "dft", "energy_above_hull_meV_per_atom": 1, "band_gap_eV": 1.68, "magnetic_order": "antiferromagnetic", "kind_of_order_is_decided_in_this_method": false}, "notes_on_the_results": {"notes": ["The remaining notes are on the crystal's structure and ground state.", "The crystal's structure is within 0.1 Å of space group R32.", "The crystal's relaxation began in space group R32 with 22 atoms in the primitive cell, and didn't keep that symmetry."]}, "run_times": {"this_property": ["HSE06 single point with band energies (44 atoms, 18 k-points, bands at 8 k-points, spin-polarised): 4.5 min on 32 vCPUs (AMD EPYC)."]}}